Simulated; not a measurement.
{"formula": "C14H8AgN3O3", "space_group": "P-1", "property": "orbital make-up of the electronic states", "method": {"name": "r²SCAN+rVV10, with Löwdin's projections of the states", "program": "our DFT code", "known_error": "In our tests on 61 crystals, our DFT code and VASP agreed within 0.05 eV on a centre and 1 point on a share nine times in ten, but another choice of orbitals often changes a share by 10 to 60% of itself, and typically moves a centre by 0.1 eV, or by 0.3 for an early metal's d and 0.7 for a metal's p."}, "notes": ["Our DFT code projects the states on free atoms' orbitals, made orthogonal by Löwdin's method, and our own script averages over energy, so counts and shares are approximate.", "A shell's centre is the mean energy of the middle 80% of its filled states, over all its element's atoms, and its marks are the means around their 10% and 90% points. Its count includes its share of the bonds, so a formally empty shell has one too.", "Energies are from the valence-band top, and states are counted down to −12 eV. A shell may have gaps between its marks, so its centre is a mean and needn't be a level. Weight in a distant band can pull a mark far out, and the centre too.", "The shares of the highest filled and the lowest empty state are means over any states that are degenerate with them. Those within 0.3 eV can differ, since a flatter band nearby can outweigh that state.", "The rest of the states lies in shells that aren't named, such as most elements' outer s, or in no orbital, as between the atoms. Most metals' empty p shells aren't projected on, so their neighbours' counts and shares take in part of that weight.", "The remaining notes are on the crystal's structure and ground state.", "r²SCAN+rVV10 puts Cu's and Ag's filled d levels too high, so such a compound's gap is typically 0.6 to 1.1 eV too narrow, and can close."], "caution": "Some of these results are doubtful; see the notes after them.", "values": {"filled_shells": {"Ag 4d": {"electrons_per_atom": 9.8, "centre_eV": -1.77, "lower_mark_eV": -3.4, "upper_mark_eV": -0.5}, "C 2p": {"electrons_per_atom": 2.7, "centre_eV": -5.27, "lower_mark_eV": -10.2, "upper_mark_eV": -1.6}, "O 2p": {"electrons_per_atom": 4.5, "centre_eV": -3.58, "lower_mark_eV": -8.7, "upper_mark_eV": -0.8}, "N 2p": {"electrons_per_atom": 3.0, "centre_eV": -5.71, "lower_mark_eV": -9.7, "upper_mark_eV": -1.7}, "H 1s": {"electrons_per_atom": 0.7, "centre_eV": -6.41, "lower_mark_eV": -10.6, "upper_mark_eV": -3.7}}, "shares_within_0.3_eV_of_the_valence_band_top_percent": {"O 2p": 43, "Ag 4d": 36, "N 2p": 10, "C 2p": 5, "H 1s": 1, "the rest": 5}, "shares_within_0.3_eV_of_the_conduction_band_bottom_percent": {"C 2p": 82, "N 2p": 14, "Ag 4d": 1, "the rest": 2}, "shares_of_the_highest_filled_state_percent": {"O 2p": 44, "Ag 4d": 35, "N 2p": 10, "C 2p": 5, "H 1s": 1, "the rest": 4}, "shares_of_the_lowest_empty_state_percent": {"C 2p": 86, "N 2p": 11, "Ag 4d": 1, "the rest": 2}}, "structure": {"cell": {"a": 6.969, "b": 10.105, "c": 10.403, "alpha": 112.79, "beta": 95.1, "gamma": 106.18}, "sites": [["Ag", "2i", 0.1651, 0.0672, 0.1761], ["C", "2i", 0.0388, 0.6966, 0.3656], ["C", "2i", 0.0597, 0.7529, 0.6134], ["C", "2i", 0.0951, 0.223, 0.6239], ["C", "2i", 0.1145, 0.682, 0.4855], ["C", "2i", 0.1502, 0.1605, 0.4936], ["C", "2i", 0.2979, 0.0882, 0.4852], ["C", "2i", 0.3783, 0.5783, 0.9058], ["C", "2i", 0.3694, 0.6504, 0.0476], ["C", "2i", 0.4202, 0.1158, 0.9483], ["C", "2i", 0.4293, 0.0323, 0.4955], ["C", "2i", 0.4703, 0.8066, 0.1216], ["C", "2i", 0.487, 0.6643, 0.8415], ["C", "2i", 0.4945, 0.5948, 0.6957], ["C", "2i", 0.4974, 0.5328, 0.5695], ["O", "2i", 0.054, 0.2743, 0.924], ["O", "2i", 0.0845, 0.8512, 0.9591], ["O", "2i", 0.0829, 0.3921, 0.1534], ["N", "2i", 0.0197, 0.2747, 0.0393], ["N", "2i", 0.0688, 0.1684, 0.3748], ["N", "2i", 0.4112, 0.1833, 0.085], ["H", "2i", 0.1158, 0.7454, 0.7101], ["H", "2i", 0.0801, 0.6445, 0.2648], ["H", "2i", 0.157, 0.2075, 0.7141], ["H", "2i", 0.2164, 0.6177, 0.4813], ["H", "2i", 0.3017, 0.457, 0.8455], ["H", "2i", 0.2831, 0.5832, 0.0967], ["H", "2i", 0.337, -0.0059, 0.8938], ["H", "2i", 0.4654, 0.8689, 0.2317]], "relaxed_in": "r²SCAN+rVV10", "starting_structure": "a measured one from the Crystallography Open Database"}, "ground_state": {"method": "r²SCAN+rVV10", "program": "our DFT code", "energy_above_hull_meV_per_atom": 514, "magnetic_order": "none"}, "notes_on_the_results": {"notes": ["What a shell has below the lowest energy that is counted, as in the 2s bands of N, O and F, is left out, so its count can be short. That limit may run through a band here, so the marks and centres of C 2p and H 1s may depend on it.", "The remaining notes are on the crystal's structure and ground state.", "The crystal's relaxation moved far from the starting structure.", "Its volume ends 7% smaller than in the measured structure from which it began. The calculation leaves out thermal and zero-point expansion."]}, "run_times": {"this_property": ["Our DFT code, r²SCAN+rVV10 single point with density of states (58 atoms, 36 k-points, 378-point k-mesh for the density of states): 2.6 min on 16 vCPUs (AMD EPYC)."]}}